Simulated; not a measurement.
{"formula": "SrRu2Ga2B", "space_group": "P4/mmm", "property": "electric field gradients and quadrupole couplings", "method": {"name": "r²SCAN", "program": "dft", "known_error": "In our tests on 74 crystals, 83 quadrupole couplings of various elements lay typically 10% from the measured ones, and within 25% four times in five, though small ones can be far off."}, "notes": ["The gradients are for atoms at rest. Vzz is the tensor's principal value of largest size. A coupling is the size of eQVzz/h, for the isotope's tabulated quadrupole moment Q (Stone, IAEA, INDC(NDS)-0833, 2021)."], "caution": "Some of these results are doubtful; see the notes after them.", "values": {"sites": {"Sr": {"Vzz_1e21_V_per_m2": -6.53, "asymmetry": 0.0, "isotope": "87Sr", "quadrupole_coupling_size_MHz": 48.1, "highest_NQR_line_MHz": 8.02}, "Ru": {"Vzz_1e21_V_per_m2": -7.37, "asymmetry": 0.97, "isotope": "101Ru", "quadrupole_coupling_size_MHz": 82.0, "highest_NQR_line_MHz": 21.8}, "Ga": {"Vzz_1e21_V_per_m2": -0.32, "asymmetry": 0.0, "Vzz_axis": "along c (towards a neighbouring Ga)", "isotope": "69Ga", "quadrupole_coupling_size_MHz": 1.32, "highest_NQR_line_MHz": 0.662}, "B": {"Vzz_1e21_V_per_m2": 1.88, "asymmetry": 0.0, "isotope": "11B", "quadrupole_coupling_size_MHz": 1.85, "highest_NQR_line_MHz": 0.923}}}, "structure": {"cell": {"a": 4.198, "c": 5.689}, "sites": [["Sr", "1a", 0, 0, 0], ["Ru", "2e", 0, 0.5, 0.5], ["Ga", "2h", 0.5, 0.5, 0.2421], ["B", "1b", 0, 0, 0.5]], "relaxed_in": "r²SCAN", "starting_structure": "a calculated one from the Alexandria database"}, "ground_state": {"method": "r²SCAN", "program": "dft", "energy_above_hull_meV_per_atom": 0, "magnetic_order": "none"}, "notes_on_the_results": {"notes": ["At Ga, a coarser mesh of k-points changes the gradient by 7%.", "By Löwdin's projections, Ga's p orbital along the axis of Vzz holds 0.71 electrons, and the two across it 0.70 each on average. These counts move charge from anions to cations, so they compare only between sites with like neighbours, and to about 0.03 electron. In our tests an imbalance of under 0.2 electron followed the gradient poorly.", "At Sr, Ru and B, a coarser mesh of k-points may change the gradient by up to a quarter, or by 0.04 × 10²¹ V/m² where it is small.", "Where the asymmetry is near 1, Vzz's sign and axis say little."]}, "run_times": {"this_property": ["r²SCAN single point with electric field gradients (6 atoms, 3,920 k-points): 10 s on 16 vCPUs (AMD EPYC).", "r²SCAN single point with electric field gradients (6 atoms, 1,936 k-points): 17 s on 4 vCPUs (AMD EPYC).", "r²SCAN single point (6 atoms, 864 k-points): 16 s on 4 vCPUs (AMD EPYC).", "Together these used 4.9 vCPU-minutes."]}}